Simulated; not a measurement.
{"series": "Gases in amorphous Ta₃N₅", "what_changes": "the gas", "about": "These values are gathered from the members' own records, and the series may have further members that aren't given here. A pair of members is compared in the methods that have both. The methods disagree on it if two put it in opposite orders, each by more than any stated margin, and it's otherwise too close to tell if one is within that margin. Signs are counted likewise. A percentage is null where the mean size is within the margin. Agreement between methods doesn't show that they're right.", "quantities": [{"quantity": "the energy of solution at the lowest site, above the free gas, in eV", "methods_and_checks": ["Plane-wave PAW DFT in VASP 6.6.1, at Γ, as medians over up to five periodic amorphous cells of about 100 to 150 atoms, each with one whole, neutral molecule or atom of the gas. The cells were quenched by a learned potential, or built by bond switching with an assumed chemistry, and then relaxed by DFT. A learned potential proposed the sites and paths, with N₂ standing in for O₂ and NO, and r²SCAN+rVV10 converged those that decide. The other methods are single points at its structures, and r²SCAN alone lacks long-range dispersion. There is no zero-point or thermal term. Only the whole gas is followed. One that reacts with a film may be held more tightly, or pass through in another form, which these values leave out. r²SCAN+rVV10's medians, with zero-point energy, were compared with measurements by marks that were set beforehand. For He, Ne, H₂, O₂, Ar and N₂ in plain, melt-quenched amorphous SiO₂ they're 0.07 eV from silica glass's heats of solution on average, and five bind too strongly. That passes the mark of 0.1 eV, but is 64% of their mean size, so it shows little more than that they're small. SiO₂ of ordinary density that was built by bond switching does the same. No other member was checked."], "members": [{"member": "He", "note": "In 5 of 5 cells, r²SCAN+rVV10 gives 0.23, 0.12, 0.26, 0.30 and -0.01. Doubts: the film settled round the gas.", "r²SCAN+rVV10": 0.23, "rev-vdW-DF2": 0.26, "PBE0-D3(BJ)": 0.19, "r²SCAN": 0.29}, {"member": "Ar", "note": "In 5 of 5 cells, r²SCAN+rVV10 gives 1.40, 1.15, 1.78, 1.53 and 0.08. Doubts: the film settled round the gas.", "r²SCAN+rVV10": 1.4, "rev-vdW-DF2": 1.48, "PBE0-D3(BJ)": 1.3, "r²SCAN": 1.74}, {"member": "H₂", "note": "In 5 of 5 cells, r²SCAN+rVV10 gives 0.30, 0.12, 0.19, 0.21 and -0.13. Doubts: the gas sometimes reacted with the film in DFT.", "r²SCAN+rVV10": 0.19, "rev-vdW-DF2": 0.22, "PBE0-D3(BJ)": 0.09, "r²SCAN": 0.34}, {"member": "H₂O", "note": "In 5 of 5 cells, r²SCAN+rVV10 gives -0.49, -0.58, -0.64, -0.66 and -1.45. Doubts: the gas often reacted with the film in the learned potential.", "r²SCAN+rVV10": -0.64, "rev-vdW-DF2": -0.52, "PBE0-D3(BJ)": -0.53, "r²SCAN": -0.31}, {"member": "N₂", "note": "In 5 of 5 cells, r²SCAN+rVV10 gives 1.19, 0.89, 1.39, 1.66 and -0.13. Doubts: the gas often reacted with the film in the learned potential.", "r²SCAN+rVV10": 1.19, "rev-vdW-DF2": 1.26, "PBE0-D3(BJ)": 1.08, "r²SCAN": 1.57}, {"member": "O₂", "note": "In 5 of 5 cells, r²SCAN+rVV10 gives 0.68, 0.56, -0.04, 0.67 and -0.25. Doubts: the gas often reacted with the film in DFT; the gas is partly an ion; spin has passed to the film.", "r²SCAN+rVV10": 0.56, "rev-vdW-DF2": 0.4, "PBE0-D3(BJ)": 1.01, "r²SCAN": 0.97}], "agreement": {"margin": 0.05, "all methods but r²SCAN": {"on_each_member's_sign": {"agree": 6, "disagree": 0}, "on_each_pair's_order": {"agree": 14, "disagree": 0, "too_close_to_tell": 1}}, "all methods": {"on_each_member's_sign": {"agree": 6, "disagree": 0}, "on_each_pair's_order": {"agree": 14, "disagree": 0, "too_close_to_tell": 1}}, "rev-vdW-DF2 against r²SCAN+rVV10": {"on_each_member's_sign": {"agree": 6, "disagree": 0}, "on_each_pair's_order": {"agree": 14, "disagree": 0, "too_close_to_tell": 1}, "mean_difference": 0.0283, "mean_absolute_difference_as_percent_of_the_mean_size": 11.6, "mean_absolute_difference_in_changes_between_members_as_percent_of_their_mean_size": 11.8}, "PBE0-D3(BJ) against r²SCAN+rVV10": {"on_each_member's_sign": {"agree": 6, "disagree": 0}, "on_each_pair's_order": {"agree": 14, "disagree": 0, "too_close_to_tell": 1}, "mean_difference": 0.035, "mean_absolute_difference_as_percent_of_the_mean_size": 21.6, "mean_absolute_difference_in_changes_between_members_as_percent_of_their_mean_size": 25.8}, "r²SCAN against r²SCAN+rVV10": {"on_each_member's_sign": {"agree": 6, "disagree": 0}, "on_each_pair's_order": {"agree": 14, "disagree": 0, "too_close_to_tell": 1}, "mean_difference": 0.278, "mean_absolute_difference_as_percent_of_the_mean_size": 39.7, "mean_absolute_difference_in_changes_between_members_as_percent_of_their_mean_size": 18.1}}}, {"quantity": "the barrier to permeation, which is the highest energy on the lowest endless path minus the free gas's, in eV", "methods_and_checks": ["Plane-wave PAW DFT in VASP 6.6.1, at Γ, as medians over up to five periodic amorphous cells of about 100 to 150 atoms, each with one whole, neutral molecule or atom of the gas. The cells were quenched by a learned potential, or built by bond switching with an assumed chemistry, and then relaxed by DFT. A learned potential proposed the sites and paths, with N₂ standing in for O₂ and NO, and r²SCAN+rVV10 converged those that decide. The other methods are single points at its structures, and r²SCAN alone lacks long-range dispersion. There is no zero-point or thermal term. Only the whole gas is followed. One that reacts with a film may be held more tightly, or pass through in another form, which these values leave out. r²SCAN+rVV10's medians, with zero-point energy, were compared with measurements by marks that were set beforehand. Plain, melt-quenched amorphous SiO₂ passes, against silica glass. For He, Ne, H₂, O₂, Ar and N₂ the barriers to diffusion are off by 0.11 eV (14%) on average, and the permeabilities, at 200 to 1,000 °C, by a factor of 5. With Kr too, the permeabilities' activation energies are off by 0.16 eV (19%). Ar's barriers are too high, and O₂'s and N₂'s too low. SiO₂ of ordinary density that was built by bond switching is too open: its permeabilities are about 30 times too high, and their activation energies just miss their mark of 25%. A looser set of four barriers to diffusion, whose real films may differ from these cells, is off by 44%, and misses its mark of 35%. He's in amorphous ZrSiO₄ is within 1%, and water's is too low by under 10% in SiO₂ and by about a quarter in porous SiCOH, but H₂'s in hydrogenated carbon is six times too high. Against membranes that probably have pores or defects, with no mark, the activation energies of He and H₂ in SiC:H are six to eight times too high, and in the most methylated SiCOH, He's is about 20% too high and CO₂'s a third of the measured one. So a deposited film may pass a gas far more easily than these cells do. No other member was checked."], "members": [{"member": "He", "note": "In 5 of 5 cells, r²SCAN+rVV10 gives 1.74, 1.77, 1.90, 1.95 and 1.59. Doubts: the film settled round the gas.", "r²SCAN+rVV10": 1.77, "rev-vdW-DF2": 1.86, "PBE0-D3(BJ)": 1.71, "r²SCAN": 1.81}, {"member": "Ar", "note": "In 5 of 5 cells, r²SCAN+rVV10 gives 6.64, 6.58, 5.61, 5.70 and 4.80. Doubts: a lower path may have been missed; a relaxation failed; a cell's highest top wasn't reached; the film settled round the gas.", "r²SCAN+rVV10": 5.7, "rev-vdW-DF2": 5.54, "PBE0-D3(BJ)": 5.53, "r²SCAN": 6.05}, {"member": "H₂", "note": "In 2 of 5 cells, r²SCAN+rVV10 gives 1.99 and 1.53. Doubts: the gas often reacted with the film in DFT; the cells with no path may be the higher ones.", "r²SCAN+rVV10": 1.76, "rev-vdW-DF2": 1.79, "PBE0-D3(BJ)": 1.53, "r²SCAN": 1.87}], "agreement": {"margin": 0.05, "all methods but r²SCAN": {"on_each_member's_sign": {"agree": 3, "disagree": 0}, "on_each_pair's_order": {"agree": 2, "disagree": 0, "too_close_to_tell": 1}}, "all methods": {"on_each_member's_sign": {"agree": 3, "disagree": 0}, "on_each_pair's_order": {"agree": 2, "disagree": 1}}, "rev-vdW-DF2 against r²SCAN+rVV10": {"on_each_member's_sign": {"agree": 3, "disagree": 0}, "on_each_pair's_order": {"agree": 2, "disagree": 0, "too_close_to_tell": 1}, "mean_difference": -0.0133, "mean_absolute_difference_as_percent_of_the_mean_size": 3.0, "mean_absolute_difference_in_changes_between_members_as_percent_of_their_mean_size": 6.3}, "PBE0-D3(BJ) against r²SCAN+rVV10": {"on_each_member's_sign": {"agree": 3, "disagree": 0}, "on_each_pair's_order": {"agree": 2, "disagree": 0, "too_close_to_tell": 1}, "mean_difference": -0.153, "mean_absolute_difference_as_percent_of_the_mean_size": 5.0, "mean_absolute_difference_in_changes_between_members_as_percent_of_their_mean_size": 4.3}, "r²SCAN against r²SCAN+rVV10": {"on_each_member's_sign": {"agree": 3, "disagree": 0}, "on_each_pair's_order": {"agree": 2, "disagree": 0, "too_close_to_tell": 1}, "mean_difference": 0.167, "mean_absolute_difference_as_percent_of_the_mean_size": 5.4, "mean_absolute_difference_in_changes_between_members_as_percent_of_their_mean_size": 7.9}}}, {"quantity": "the barrier to diffusion, which is the highest energy on the lowest endless path minus the lowest site's, in eV", "methods_and_checks": ["Plane-wave PAW DFT in VASP 6.6.1, at Γ, as medians over up to five periodic amorphous cells of about 100 to 150 atoms, each with one whole, neutral molecule or atom of the gas. The cells were quenched by a learned potential, or built by bond switching with an assumed chemistry, and then relaxed by DFT. A learned potential proposed the sites and paths, with N₂ standing in for O₂ and NO, and r²SCAN+rVV10 converged those that decide. The other methods are single points at its structures, and r²SCAN alone lacks long-range dispersion. There is no zero-point or thermal term. Only the whole gas is followed. One that reacts with a film may be held more tightly, or pass through in another form, which these values leave out. r²SCAN+rVV10's medians, with zero-point energy, were compared with measurements by marks that were set beforehand. Plain, melt-quenched amorphous SiO₂ passes, against silica glass. For He, Ne, H₂, O₂, Ar and N₂ the barriers to diffusion are off by 0.11 eV (14%) on average, and the permeabilities, at 200 to 1,000 °C, by a factor of 5. With Kr too, the permeabilities' activation energies are off by 0.16 eV (19%). Ar's barriers are too high, and O₂'s and N₂'s too low. SiO₂ of ordinary density that was built by bond switching is too open: its permeabilities are about 30 times too high, and their activation energies just miss their mark of 25%. A looser set of four barriers to diffusion, whose real films may differ from these cells, is off by 44%, and misses its mark of 35%. He's in amorphous ZrSiO₄ is within 1%, and water's is too low by under 10% in SiO₂ and by about a quarter in porous SiCOH, but H₂'s in hydrogenated carbon is six times too high. Against membranes that probably have pores or defects, with no mark, the activation energies of He and H₂ in SiC:H are six to eight times too high, and in the most methylated SiCOH, He's is about 20% too high and CO₂'s a third of the measured one. So a deposited film may pass a gas far more easily than these cells do. No other member was checked."], "members": [{"member": "He", "note": "In 5 of 5 cells, r²SCAN+rVV10 gives 1.52, 1.65, 1.64, 1.64 and 1.60. Doubts: the film settled round the gas.", "r²SCAN+rVV10": 1.64, "rev-vdW-DF2": 1.63, "PBE0-D3(BJ)": 1.52, "r²SCAN": 1.62}, {"member": "Ar", "note": "In 5 of 5 cells, r²SCAN+rVV10 gives 5.24, 5.43, 3.82, 4.18 and 4.73. Doubts: a lower path may have been missed; a relaxation failed; a cell's highest top wasn't reached; the film settled round the gas.", "r²SCAN+rVV10": 4.73, "rev-vdW-DF2": 4.6, "PBE0-D3(BJ)": 4.44, "r²SCAN": 4.7}, {"member": "H₂", "note": "In 2 of 5 cells, r²SCAN+rVV10 gives 1.87 and 1.65. Doubts: the gas often reacted with the film in DFT; the cells with no path may be the higher ones.", "r²SCAN+rVV10": 1.76, "rev-vdW-DF2": 1.76, "PBE0-D3(BJ)": 1.63, "r²SCAN": 1.74}], "agreement": {"margin": 0.05, "all methods but r²SCAN": {"on_each_member's_sign": {"agree": 3, "disagree": 0}, "on_each_pair's_order": {"agree": 3, "disagree": 0}}, "all methods": {"on_each_member's_sign": {"agree": 3, "disagree": 0}, "on_each_pair's_order": {"agree": 3, "disagree": 0}}, "rev-vdW-DF2 against r²SCAN+rVV10": {"on_each_member's_sign": {"agree": 3, "disagree": 0}, "on_each_pair's_order": {"agree": 3, "disagree": 0}, "mean_difference": -0.0467, "mean_absolute_difference_as_percent_of_the_mean_size": 1.7, "mean_absolute_difference_in_changes_between_members_as_percent_of_their_mean_size": 4.2}, "PBE0-D3(BJ) against r²SCAN+rVV10": {"on_each_member's_sign": {"agree": 3, "disagree": 0}, "on_each_pair's_order": {"agree": 3, "disagree": 0}, "mean_difference": -0.18, "mean_absolute_difference_as_percent_of_the_mean_size": 6.6, "mean_absolute_difference_in_changes_between_members_as_percent_of_their_mean_size": 5.5}, "r²SCAN against r²SCAN+rVV10": {"on_each_member's_sign": {"agree": 3, "disagree": 0}, "on_each_pair's_order": {"agree": 3, "disagree": 0}, "mean_difference": -0.0233, "mean_absolute_difference_as_percent_of_the_mean_size": 0.9, "mean_absolute_difference_in_changes_between_members_as_percent_of_their_mean_size": 0.3}}}]}